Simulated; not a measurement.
{"formula": "Pt3Al", "space_group": "P4/mbm", "property": "Bader charges", "method": {"name": "r²SCAN, with Bader's analysis of the density", "program": "our DFT code", "known_error": "In our tests on over 100 crystals, our DFT code's and VASP's mean charges of an element differed by 0.01 e in the median, and by about 0.3 e at most, in perchlorates, where our DFT code's match a calculation with all the electrons."}, "notes": ["Sites are numbered by element in the order of the structure's list, and are given only where an element's atoms differ by 0.05 e or more.", "A Bader charge is not an oxidation state: in a salt it's usually smaller, and in an alloy it also counts how the atoms share the space.", "Our own script averages the atoms' charges, and gives any maximum of the density on a bond between two like atoms of a non-metal or metalloid to those atoms.", "Electrons between the atoms, as in an electride, count as an atom's unless the density has a maximum there.", "The values leave out spin–orbit coupling."], "structure": {"cell": {"a": 5.473, "c": 7.879}, "sites": [["Pt", "4e", 0, 0, 0.246], ["Pt", "4g", 0.1896, 0.6896, 0], ["Pt", "4h", 0.2649, 0.7649, 0.5], ["Al", "4f", 0, 0.5, 0.2632]], "relaxed_in": "r²SCAN", "starting_structure": "a calculated one from the Materials Project"}, "values": {"mean_charges_e": {"Pt": -0.74, "Al": 2.22}, "charges_of_unlike_sites_e": {"Pt1": -0.69, "Pt2": -0.69, "Pt3": -0.83}, "mean_basin_volumes_Å3": {"Pt": 18.1, "Al": 4.8}}, "ground_state": {"method": "r²SCAN", "program": "our DFT code", "energy_above_hull_meV_per_atom": 0, "magnetic_order": "none"}, "run_times": {"this_property": ["Our DFT code, r²SCAN single point with Bader charges (16 atoms, 392 k-points): 51 s on 4 vCPUs (Intel Xeon)."]}}